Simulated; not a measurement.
{"material": "In₀.₃₇₅Ga₀.₆₂₅P₀.₃₁₂₅Sb₀.₆₈₇₅/Cd₀.₅Mg₀.₅Se₀.₆₈₇₅Te₀.₃₁₂₅ on InAs(110)", "family": "junctions between semiconductors of different families", "design": {"substrate": "InAs", "face": "110", "first": "In0.375Ga0.625P0.3125Sb0.6875", "second": "Cd0.5Mg0.5Se0.6875Te0.3125"}, "junction": "In₀.₃₇₅Ga₀.₆₂₅P₀.₃₁₂₅Sb₀.₆₈₇₅/Cd₀.₅Mg₀.₅Se₀.₆₈₇₅Te₀.₃₁₂₅ on InAs(110)", "substrate": "InAs", "face": "110", "method": "VASP 6.6.1, with our DFT code for an unfolding. Each layer is strained to the substrate's lattice and relaxed in r²SCAN+rVV10. Its band edges are HSE06's, plus the shift that spin–orbit coupling gives the valence edge in r²SCAN. A superlattice of the two, relaxed in r²SCAN, lines them up. An alloy's conduction edge is the centre of its lowest unfolded valley. In the first layer, high levels have a lower weight in that centre, which falls to nothing between 1.2 and 1.6 eV above the mean energy of the lower half of the valley's weight. In both layers, the small cell gives only each valley's mean over its equivalent points, which is split as the same strain splits it in the parent crystals, by their HSE06 runs. A parent with no gap, or with no run under this sign of strain, takes a similar crystal's splitting. An alloy's valence edge comes from the centre of its cell's three top levels, split again by the standard three-band formula, with its parents' calculated splitting under this strain and the cell's own strength of spin–orbit coupling. In the first layer, r²SCAN mixes the top of the valence band with conduction levels, so the spin–orbit shift is instead the three-band formula's, with a strength that is interpolated in composition between r²SCAN runs of layers in which the bands don't mix. In the second layer, our DFT code unfolded the small cell's top levels in HSE06, to see which belong to Γ. In the second layer, the highest three do.", "check_against_measurements": {"summary": "Against 14 measured junctions between families, the barrier for holes missed by 0.38 eV on average and by up to 0.75. Ten have germanium or its tin alloy as one side, six of them from one laboratory, and all ten steps came out too large in size. Only two join a III–V to a II–VI, and both came out about 0.2 eV too small. The other two, with silicon and copper chloride, came out 0.6 eV too small, and silicon-rich layers were left out of these rules after that was seen. Ten were measured on (001), where the offset depends on the interface's make-up, and all were calculated on (110). Barriers for electrons missed by 0.34 on average, their changes were no better than predicting none, and the gaps weren't scored.", "properties": {"barrier for holes": {"bar": "missed, with values 0.38 eV off on average against a bar of 0.34, though its error in a change is 0.17 where predicting no change has 0.49", "least_change_taken_as_resolved": "0.65 eV"}}, "failed": {"barrier for electrons": "an error in a change of 0.34 eV, against a bar of 0.17 and 0.33 for predicting no change"}}, "limits": "The atoms are at rest and the interfaces abrupt. Each layer is taken as coherent and uniform, whether or not it could be grown so. This method's gaps are mostly too small, by up to about 0.3 eV in cubic III–V compounds, 0.5 in cubic II–VI ones and 0.9 in ZnO, so it can close a narrow gap that is really open. Real interfaces between families mix and dope each other, which is left out. Against the centre of the top levels in cells of 256 atoms, in r²SCAN without spin–orbit coupling, an alloy's valence edge was mostly within 0.04 eV, but up to 0.12 too low in alloys of very unlike anions, whose highest, partly localised level lay up to 0.18 above it. The small cell also mixes the valleys, so the conduction edge can lie 0.3 eV or more above the cell's lowest level, and is then uncertain by about 0.1. The interpolated coupling is only approximate, above all where the valence and conduction bands come close in HSE06 too. The three-band formula leaves out any real mixing of those bands under strain. The check against measurements was made without the lower weight of high levels, the parents' splitting of the valleys or the interpolated coupling, so it doesn't test those steps.", "definition": "A barrier is the step in energy that a carrier meets in passing from the first layer into the second, as the mean of the superlattice's two interfaces. For electrons it is the second layer's conduction edge less the first's, and for holes the first layer's valence edge less the second's.", "barriers_eV": {"HSE06": {"electrons": 0.227, "holes": 1.174}, "HSE06 with spin–orbit coupling": {"electrons": 0.227, "holes": 1.174}}, "alignment_as_calculated": "of type I, with both carriers in the first layer, though its smaller barrier is near enough to zero for the method's error to change the type", "first_layer": {"material": "In0.375Ga0.625P0.3125Sb0.6875", "cell": "one special quasirandom structure of 32 atoms", "unstrained_a_by_Vegards_law_A": 6.059, "mean_strain_in_plane_percent": 0.45, "strain_along_growth_axis_percent": -0.16, "mean_tensile_stress_in_plane_GPa": 0.6, "mean_bond_lengths_A": {"Ga–P": 2.451, "Ga–Sb": 2.645, "In–P": 2.582, "In–Sb": 2.784}, "band_gap_eV": {"HSE06": 0.677, "HSE06 with spin–orbit coupling": 0.522}, "HSE06_valleys_above_conduction_edge_eV": {"Γ": [0.0], "L": [0.43, 0.43, 0.49, 0.49], "Δ": [0.85, 0.85, 0.87], "X": [0.92, 0.92, 0.93]}, "splitting_of_top_two_valence_bands_by_the_three_band_formula_eV": 0.033, "small_cells_own_highest_level_above_the_valence_edge_without_the_coupling_eV": 0.053, "structure_before_relaxing": {"cell_A": [[8.607, 0.0, 0.0], [0.0, 12.172, 0.0], [0.0, 0.0, 8.546]], "symbols": ["In", "Sb", "In", "P", "Ga", "Sb", "In", "Sb", "In", "P", "Ga", "Sb", "In", "Sb", "Ga", "P", "Ga", "Sb", "Ga", "Sb", "Ga", "Sb", "Ga", "Sb", "In", "P", "Ga", "Sb", "Ga", "P", "Ga", "Sb"], "positions_A": [[0.0, 0.0, 1.068], [0.0, 1.522, 3.205], [2.152, 3.043, 3.205], [2.152, 4.564, 1.068], [0.0, 0.0, 5.341], [0.0, 1.522, 7.478], [2.152, 3.043, 7.478], [2.152, 4.564, 5.341], [0.0, 6.086, 1.068], [0.0, 7.608, 3.205], [2.152, 9.129, 3.205], [2.152, 10.65, 1.068], [0.0, 6.086, 5.341], [0.0, 7.608, 7.478], [2.152, 9.129, 7.478], [2.152, 10.65, 5.341], [4.303, 0.0, 1.068], [4.303, 1.522, 3.205], [6.455, 3.043, 3.205], [6.455, 4.564, 1.068], [4.303, 0.0, 5.341], [4.303, 1.522, 7.478], [6.455, 3.043, 7.478], [6.455, 4.564, 5.341], [4.303, 6.086, 1.068], [4.303, 7.608, 3.205], [6.455, 9.129, 3.205], [6.455, 10.65, 1.068], [4.303, 6.086, 5.341], [4.303, 7.608, 7.478], [6.455, 9.129, 7.478], [6.455, 10.65, 5.341]]}, "structure_after_relaxing": {"cell_A": [[8.607, 0.0, 0.0], [0.0, 12.172, 0.0], [0.0, 0.0, 8.555]], "symbols": ["In", "Sb", "In", "P", "Ga", "Sb", "In", "Sb", "In", "P", "Ga", "Sb", "In", "Sb", "Ga", "P", "Ga", "Sb", "Ga", "Sb", "Ga", "Sb", "Ga", "Sb", "In", "P", "Ga", "Sb", "Ga", "P", "Ga", "Sb"], "positions_A": [[-0.029, -0.131, 1.061], [-0.02, 1.488, 3.313], [2.205, 3.171, 3.099], [2.188, 4.736, 1.102], [0.178, -0.207, 5.348], [-0.011, 1.499, 7.377], [2.19, 3.206, 7.618], [2.274, 4.785, 5.338], [0.098, 6.191, 1.21], [0.027, 7.808, 3.218], [2.195, 9.066, 3.358], [2.267, 10.473, 1.073], [-0.053, 6.235, 5.208], [0.005, 7.793, 7.481], [2.309, 9.149, 7.308], [2.191, 10.552, 5.322], [4.322, -0.102, 1.09], [4.315, 1.386, 3.216], [6.396, 2.965, 3.273], [6.449, 4.482, 1.091], [4.152, -0.188, 5.324], [4.321, 1.388, 7.48], [6.422, 2.998, 7.42], [6.306, 4.613, 5.326], [4.236, 6.281, 1.083], [4.296, 7.705, 3.328], [6.432, 8.946, 3.251], [6.329, 10.429, 1.089], [4.32, 6.382, 5.336], [4.269, 7.697, 7.364], [6.259, 9.033, 7.444], [6.445, 10.578, 5.33]]}}, "second_layer": {"material": "Cd0.5Mg0.5Se0.6875Te0.3125", "cell": "one special quasirandom structure of 32 atoms", "unstrained_a_by_Vegards_law_A": 6.17, "mean_strain_in_plane_percent": -1.36, "strain_along_growth_axis_percent": 1.3, "mean_tensile_stress_in_plane_GPa": -0.9, "mean_bond_lengths_A": {"Cd–Se": 2.657, "Cd–Te": 2.787, "Mg–Se": 2.57, "Mg–Te": 2.752}, "band_gap_eV": {"HSE06": 2.077, "HSE06 with spin–orbit coupling": 1.923}, "HSE06_valleys_above_conduction_edge_eV": {"Γ": [0.0], "L": [1.5, 1.5, 1.34, 1.34], "X": [1.48, 1.48, 1.39], "Δ": [1.61, 1.61, 1.53]}, "splitting_of_top_two_valence_bands_from_its_parents_under_this_strain_eV": 0.083, "small_cells_own_highest_level_above_the_valence_edge_eV": 0.109, "structure_before_relaxing": {"cell_A": [[8.607, 0.0, 0.0], [0.0, 12.172, 0.0], [0.0, 0.0, 8.798]], "symbols": ["Cd", "Se", "Mg", "Se", "Cd", "Se", "Cd", "Se", "Cd", "Te", "Cd", "Se", "Mg", "Te", "Cd", "Se", "Cd", "Se", "Mg", "Se", "Mg", "Se", "Mg", "Te", "Mg", "Se", "Mg", "Te", "Mg", "Te", "Cd", "Se"], "positions_A": [[0.0, 0.0, 1.1], [0.0, 1.522, 3.299], [2.152, 3.043, 3.299], [2.152, 4.564, 1.1], [0.0, 0.0, 5.499], [0.0, 1.522, 7.698], [2.152, 3.043, 7.698], [2.152, 4.564, 5.499], [0.0, 6.086, 1.1], [0.0, 7.608, 3.299], [2.152, 9.129, 3.299], [2.152, 10.65, 1.1], [0.0, 6.086, 5.499], [0.0, 7.608, 7.698], [2.152, 9.129, 7.698], [2.152, 10.65, 5.499], [4.303, 0.0, 1.1], [4.303, 1.522, 3.299], [6.455, 3.043, 3.299], [6.455, 4.564, 1.1], [4.303, 0.0, 5.499], [4.303, 1.522, 7.698], [6.455, 3.043, 7.698], [6.455, 4.564, 5.499], [4.303, 6.086, 1.1], [4.303, 7.608, 3.299], [6.455, 9.129, 3.299], [6.455, 10.65, 1.1], [4.303, 6.086, 5.499], [4.303, 7.608, 7.698], [6.455, 9.129, 7.698], [6.455, 10.65, 5.499]]}, "structure_after_relaxing": {"cell_A": [[8.607, 0.0, 0.0], [0.0, 12.172, 0.0], [0.0, 0.0, 8.839]], "symbols": ["Cd", "Se", "Mg", "Se", "Cd", "Se", "Cd", "Se", "Cd", "Te", "Cd", "Se", "Mg", "Te", "Cd", "Se", "Cd", "Se", "Mg", "Se", "Mg", "Se", "Mg", "Te", "Mg", "Se", "Mg", "Te", "Mg", "Te", "Cd", "Se"], "positions_A": [[0.091, 0.141, 1.126], [0.035, 1.613, 3.324], [2.174, 3.021, 3.315], [2.212, 4.463, 1.177], [0.0, 0.08, 5.508], [-0.009, 1.574, 7.732], [2.183, 3.082, 7.732], [2.188, 4.462, 5.445], [-0.024, 5.922, 1.127], [-0.018, 7.608, 3.358], [2.248, 9.23, 3.332], [2.179, 10.722, 1.136], [0.115, 5.913, 5.498], [0.042, 7.548, 7.691], [2.187, 9.332, 7.732], [2.219, 10.787, 5.506], [4.243, 0.165, 1.1], [4.268, 1.553, 3.361], [6.433, 2.909, 3.213], [6.376, 4.413, 1.131], [4.303, 0.114, 5.5], [4.322, 1.519, 7.67], [6.43, 2.963, 7.844], [6.424, 4.435, 5.509], [4.305, 5.972, 1.242], [4.318, 7.542, 3.314], [6.313, 9.153, 3.455], [6.457, 10.666, 1.15], [4.189, 6.04, 5.398], [4.266, 7.478, 7.747], [6.427, 9.22, 7.599], [6.386, 10.769, 5.45]]}}, "superlattice_before_relaxing": {"cell_A": [[8.607, 0.0, 0.0], [0.0, 12.172, 0.0], [0.0, 0.0, 34.788]], "symbols": ["In", "Sb", "In", "P", "Ga", "Sb", "In", "Sb", "In", "P", "Ga", "Sb", "In", "Sb", "Ga", "P", "Ga", "Sb", "Ga", "Sb", "Ga", "Sb", "Ga", "Sb", "In", "P", "Ga", "Sb", "Ga", "P", "Ga", "Sb", "In", "Sb", "In", "P", "Ga", "Sb", "In", "Sb", "In", "P", "Ga", "Sb", "In", "Sb", "Ga", "P", "Ga", "Sb", "Ga", "Sb", "Ga", "Sb", "Ga", "Sb", "In", "P", "Ga", "Sb", "Ga", "P", "Ga", "Sb", "Cd", "Se", "Mg", "Se", "Cd", "Se", "Cd", "Se", "Cd", "Te", "Cd", "Se", "Mg", "Te", "Cd", "Se", "Cd", "Se", "Mg", "Se", "Mg", "Se", "Mg", "Te", "Mg", "Se", "Mg", "Te", "Mg", "Te", "Cd", "Se", "Cd", "Se", "Mg", "Se", "Cd", "Se", "Cd", "Se", "Cd", "Te", "Cd", "Se", "Mg", "Te", "Cd", "Se", "Cd", "Se", "Mg", "Se", "Mg", "Se", "Mg", "Te", "Mg", "Se", "Mg", "Te", "Mg", "Te", "Cd", "Se"], "positions_A": [[8.578, 12.041, 1.061], [8.587, 1.488, 3.313], [2.205, 3.171, 3.099], [2.188, 4.736, 1.102], [0.178, 11.965, 5.348], [8.596, 1.499, 7.377], [2.19, 3.206, 7.618], [2.274, 4.785, 5.338], [0.098, 6.191, 1.21], [0.027, 7.808, 3.218], [2.195, 9.066, 3.358], [2.267, 10.473, 1.073], [8.554, 6.235, 5.208], [0.005, 7.793, 7.481], [2.309, 9.149, 7.308], [2.191, 10.552, 5.322], [4.322, 12.07, 1.09], [4.315, 1.386, 3.216], [6.396, 2.965, 3.273], [6.449, 4.482, 1.091], [4.152, 11.984, 5.324], [4.321, 1.388, 7.48], [6.422, 2.998, 7.42], [6.306, 4.613, 5.326], [4.236, 6.281, 1.083], [4.296, 7.705, 3.328], [6.432, 8.946, 3.251], [6.329, 10.429, 1.089], [4.32, 6.382, 5.336], [4.269, 7.697, 7.364], [6.259, 9.033, 7.444], [6.445, 10.578, 5.33], [8.578, 12.041, 9.616], [8.587, 1.488, 11.868], [2.205, 3.171, 11.654], [2.188, 4.736, 9.658], [0.178, 11.965, 13.903], [8.596, 1.499, 15.932], [2.19, 3.206, 16.173], [2.274, 4.785, 13.893], [0.098, 6.191, 9.765], [0.027, 7.808, 11.773], [2.195, 9.066, 11.913], [2.267, 10.473, 9.628], [8.554, 6.235, 13.763], [0.005, 7.793, 16.036], [2.309, 9.149, 15.863], [2.191, 10.552, 13.877], [4.322, 12.07, 9.645], [4.315, 1.386, 11.771], [6.396, 2.965, 11.828], [6.449, 4.482, 9.646], [4.152, 11.984, 13.879], [4.321, 1.388, 16.035], [6.422, 2.998, 15.975], [6.306, 4.613, 13.881], [4.236, 6.281, 9.638], [4.296, 7.705, 11.883], [6.432, 8.946, 11.806], [6.329, 10.429, 9.644], [4.32, 6.382, 13.891], [4.269, 7.697, 15.919], [6.259, 9.033, 15.999], [6.445, 10.578, 13.885], [0.091, 0.141, 18.236], [0.035, 1.613, 20.434], [2.174, 3.021, 20.425], [2.212, 4.463, 18.287], [0.0, 0.08, 22.618], [8.598, 1.574, 24.842], [2.183, 3.082, 24.842], [2.188, 4.462, 22.555], [8.583, 5.922, 18.237], [8.589, 7.608, 20.468], [2.248, 9.23, 20.442], [2.179, 10.722, 18.246], [0.115, 5.913, 22.608], [0.042, 7.548, 24.801], [2.187, 9.332, 24.842], [2.219, 10.787, 22.617], [4.243, 0.165, 18.21], [4.268, 1.553, 20.471], [6.433, 2.909, 20.323], [6.376, 4.413, 18.241], [4.303, 0.114, 22.61], [4.322, 1.519, 24.78], [6.43, 2.963, 24.954], [6.424, 4.435, 22.619], [4.305, 5.972, 18.352], [4.318, 7.542, 20.424], [6.313, 9.153, 20.565], [6.457, 10.666, 18.26], [4.189, 6.04, 22.508], [4.266, 7.478, 24.857], [6.427, 9.22, 24.709], [6.386, 10.769, 22.56], [0.091, 0.141, 27.074], [0.035, 1.613, 29.272], [2.174, 3.021, 29.263], [2.212, 4.463, 27.126], [0.0, 0.08, 31.456], [8.598, 1.574, 33.68], [2.183, 3.082, 33.68], [2.188, 4.462, 31.394], [8.583, 5.922, 27.075], [8.589, 7.608, 29.306], [2.248, 9.23, 29.281], [2.179, 10.722, 27.085], [0.115, 5.913, 31.446], [0.042, 7.548, 33.64], [2.187, 9.332, 33.681], [2.219, 10.787, 31.455], [4.243, 0.165, 27.049], [4.268, 1.553, 29.309], [6.433, 2.909, 29.162], [6.376, 4.413, 27.08], [4.303, 0.114, 31.449], [4.322, 1.519, 33.619], [6.43, 2.963, 33.792], [6.424, 4.435, 31.458], [4.305, 5.972, 27.191], [4.318, 7.542, 29.263], [6.313, 9.153, 29.404], [6.457, 10.666, 27.099], [4.189, 6.04, 31.347], [4.266, 7.478, 33.696], [6.427, 9.22, 33.548], [6.386, 10.769, 31.399]]}, "superlattice_after_relaxing": {"cell_A": [[8.607, 0.0, 0.0], [0.0, 12.172, 0.0], [0.0, 0.0, 34.788]], "symbols": ["In", "Sb", "In", "P", "Ga", "Sb", "In", "Sb", "In", "P", "Ga", "Sb", "In", "Sb", "Ga", "P", "Ga", "Sb", "Ga", "Sb", "Ga", "Sb", "Ga", "Sb", "In", "P", "Ga", "Sb", "Ga", "P", "Ga", "Sb", "In", "Sb", "In", "P", "Ga", "Sb", "In", "Sb", "In", "P", "Ga", "Sb", "In", "Sb", "Ga", "P", "Ga", "Sb", "Ga", "Sb", "Ga", "Sb", "Ga", "Sb", "In", "P", "Ga", "Sb", "Ga", "P", "Ga", "Sb", "Cd", "Se", "Mg", "Se", "Cd", "Se", "Cd", "Se", "Cd", "Te", "Cd", "Se", "Mg", "Te", "Cd", "Se", "Cd", "Se", "Mg", "Se", "Mg", "Se", "Mg", "Te", "Mg", "Se", "Mg", "Te", "Mg", "Te", "Cd", "Se", "Cd", "Se", "Mg", "Se", "Cd", "Se", "Cd", "Se", "Cd", "Te", "Cd", "Se", "Mg", "Te", "Cd", "Se", "Cd", "Se", "Mg", "Se", "Mg", "Se", "Mg", "Te", "Mg", "Se", "Mg", "Te", "Mg", "Te", "Cd", "Se"], "positions_A": [[8.585, 12.231, 1.098], [8.564, 1.639, 3.375], [2.189, 3.274, 3.12], [2.155, 4.747, 1.07], [0.172, 12.076, 5.375], [8.59, 1.635, 7.396], [2.182, 3.352, 7.622], [2.278, 4.935, 5.337], [0.089, 6.224, 1.315], [0.029, 7.966, 3.2], [2.188, 9.236, 3.408], [2.237, 10.642, 1.154], [8.551, 6.387, 5.2], [0.005, 7.921, 7.494], [2.305, 9.286, 7.375], [2.191, 10.68, 5.385], [4.325, 12.18, 1.067], [4.331, 1.525, 3.196], [6.393, 3.123, 3.387], [6.479, 4.517, 1.175], [4.152, 12.116, 5.309], [4.315, 1.534, 7.466], [6.42, 3.138, 7.488], [6.299, 4.775, 5.419], [4.239, 6.166, 1.425], [4.292, 7.868, 3.399], [6.434, 9.134, 3.212], [6.371, 10.587, 1.006], [4.318, 6.551, 5.41], [4.262, 7.839, 7.437], [6.26, 9.164, 7.481], [6.438, 10.696, 5.351], [8.576, 12.202, 9.658], [8.582, 1.624, 11.931], [2.202, 3.305, 11.704], [2.182, 4.852, 9.687], [0.163, 12.105, 13.975], [8.561, 1.554, 16.062], [2.175, 3.196, 16.05], [2.263, 4.964, 13.922], [0.095, 6.314, 9.778], [0.024, 7.963, 11.761], [2.188, 9.217, 11.954], [2.263, 10.632, 9.677], [8.547, 6.423, 13.761], [0.009, 7.83, 16.124], [2.295, 9.213, 15.899], [2.178, 10.675, 13.947], [4.318, 12.228, 9.638], [4.309, 1.506, 11.793], [6.384, 3.094, 11.904], [6.442, 4.606, 9.719], [4.162, 12.086, 13.896], [4.341, 1.497, 16.008], [6.42, 3.088, 15.962], [6.314, 4.781, 13.932], [4.227, 6.404, 9.689], [4.289, 7.851, 11.906], [6.426, 9.098, 11.831], [6.327, 10.587, 9.668], [4.322, 6.559, 13.926], [4.269, 7.786, 15.988], [6.28, 9.088, 16.032], [6.453, 10.686, 13.946], [0.077, -0.109, 18.252], [0.032, 1.478, 20.39], [2.167, 2.914, 20.391], [2.264, 4.534, 18.352], [0.003, -0.025, 22.592], [8.602, 1.452, 24.818], [2.201, 2.948, 24.833], [2.198, 4.313, 22.541], [8.59, 5.945, 18.141], [8.589, 7.449, 20.527], [2.244, 9.061, 20.366], [2.219, 10.48, 18.089], [0.127, 5.744, 22.64], [0.044, 7.409, 24.803], [2.197, 9.19, 24.744], [2.222, 10.664, 22.523], [4.232, 0.022, 18.311], [4.275, 1.464, 20.517], [6.44, 2.815, 20.188], [6.349, 4.411, 18.1], [4.306, -0.012, 22.627], [4.335, 1.379, 24.794], [6.436, 2.836, 24.89], [6.432, 4.283, 22.532], [4.313, 6.137, 18.035], [4.32, 7.386, 20.333], [6.305, 8.946, 20.646], [6.398, 10.434, 18.33], [4.197, 5.886, 22.408], [4.269, 7.324, 24.767], [6.425, 9.076, 24.684], [6.388, 10.651, 22.551], [0.088, -0.015, 27.029], [0.036, 1.497, 29.2], [2.176, 2.888, 29.226], [2.229, 4.347, 27.108], [0.018, -0.027, 31.387], [8.655, 1.488, 33.628], [2.205, 3.156, 33.853], [2.207, 4.269, 31.389], [8.591, 5.797, 27.085], [8.587, 7.444, 29.348], [2.241, 9.077, 29.197], [2.181, 10.569, 27.004], [0.13, 5.699, 31.46], [0.029, 7.469, 33.555], [2.194, 9.239, 33.57], [2.229, 10.681, 31.34], [4.249, 0.014, 27.063], [4.275, 1.433, 29.304], [6.437, 2.784, 29.085], [6.379, 4.29, 27.014], [4.29, 0.015, 31.467], [4.272, 1.361, 33.737], [6.431, 2.789, 33.74], [6.415, 4.256, 31.406], [4.321, 5.854, 27.132], [4.319, 7.391, 29.225], [6.311, 8.994, 29.384], [6.458, 10.504, 27.082], [4.185, 5.863, 31.289], [4.277, 7.38, 33.589], [6.416, 9.163, 33.454], [6.38, 10.698, 31.301]]}, "run_times": ["HSE06 levels of the 32-atom cell in our DFT code (32 atoms): 19 s on 16 vCPUs (AMD EPYC)."]}